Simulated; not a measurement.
{"formula": "GaAl4Sb5", "space_group": "Imm2", "property": "point defect", "of": {"defect": "interstitial H"}, "method": {"name": "HSE06 supercell at one k-point, with the atoms held where r²SCAN+rVV10 left them after a search in PBEsol, and corrected for its size", "program": "VASP 6.6.1, with our DFT code for the band gap and the permittivities, and pydefect 0.10.1 for the correction", "known_error": "Hydrogen's levels were 0.09 eV from measured ones on average in eight semiconductors."}, "notes": ["Charges from +1 to −1 were calculated, in a supercell of 50 atoms whose images lie 10.7 Å apart. There, at one mean-value k-point, away from Γ, VASP relaxed eleven defect structures with PBEsol, and then, with r²SCAN+rVV10, the best at each charge that the defect held. A relaxation stops, often at its first step in the second functional, once it is predicted to gain under 4 meV more in the first or 8 meV in the second, and that gain is counted. One that runs out of steps may have up to 50 meV left. The size correction (after Kumagai and Oba) uses a static permittivity of 12.2 to 12.3 by axis.", "Only its likeliest places were calculated, so a lower one may have been missed. Only the nearest neighbours are listed, so longer bonds may be left out.", "The remaining notes are on the crystal's structure and ground state.", "The gap in r²SCAN+rVV10 is typically 20 to 30% too narrow, by our tests.", "With spin–orbit coupling a gap in r²SCAN+rVV10 is usually too narrow, so it needn't be nearer the real one than the gap without."], "structure": {"cell": {"a": 4.35, "b": 21.729, "c": 6.142}, "sites": [["Ga", "2a", 0, 0, 0], ["Al", "4d", 0, 0.1996, 0.0005], ["Al", "4d", 0, 0.4004, 0.0001], ["Sb", "2b", 0, 0.5, 0.7476], ["Sb", "4d", 0, 0.0994, 0.7503], ["Sb", "4d", 0, 0.2999, 0.7506]], "relaxed_in": "r²SCAN+rVV10", "starting_structure": "a calculated one from the Materials Project"}, "values": {"host_band_gap_eV": 1.6, "stable_charges": [1, -1], "transition_levels": [{"charges": "+1/-1", "above_valence_band_eV": 0.68, "below_conduction_band_eV": 0.92}]}, "ground_state": {"method": "r²SCAN+rVV10", "program": "our DFT code", "energy_above_hull_meV_per_atom": 1, "magnetic_order": "none"}, "notes_on_the_results": {"notes": ["VASP then ran HSE06 on three of the defect's structures and on the perfect cell, with the atoms held. Those are the states that were stable in r²SCAN or might become so, and the hybrid hasn't tested any other charge. The valence-band top is the perfect cell's highest level, moved by r²SCAN's step from its k-point to the true top, and the gap of 1.6 eV is HSE06's by our DFT code. These values leave out spin–orbit coupling, which narrows the ground state's gap by 0.22 eV.", "As the Fermi level rises through the gap, the defect's charge goes from +1 to −1. (+1/−1) lies 0.68 eV above the valence-band top and 0.92 eV below the conduction-band bottom. It takes more than one electron at once (negative U), and there the charge 0 lies 0.39 eV higher.", "Counting from the valence-band top, the study from r²SCAN+rVV10's energies, in the same gap, has (+1/−1) at 0.55 eV.", "At a charge of +1, it has 1 Sb at 1.78 Å and 1 Ga at 1.82 Å. At a charge of −1, it has 2 Al at 1.77 to 1.89 Å."]}, "run_times": {"this_property": ["Our DFT code, r²SCAN single point, 2 runs (10 atoms): 7 s (36 k-points) and 18 s (200 k-points) on 4 vCPUs (Intel Xeon).", "Our DFT code, r²SCAN single point with band energies, 4 runs (10 atoms): from 9 s (36 k-points, bands at 10 k-points) to 20 s (36 k-points, bands at 62 k-points) on 4 vCPUs, summing to 60 s.", "Our DFT code, HSE06 single point with band energies (10 atoms, 64 k-points, bands at 3 k-points): 2.0 min on 16 vCPUs (AMD EPYC).", "Our DFT code, r²SCAN DFPT Γ-point phonons, permittivity and Born charges with their ground state (10 atoms, 64 k-points, 432-point k-mesh for the density and further k-points of its own for the field's response): 2.0 min on 16 vCPUs (AMD EPYC).", "pydefect, finite-size charge corrections, 13 runs: 2 to 3 s each on 4 vCPUs, summing to 27 s.", "Its runs, timed or not, include those on the perfect crystal, and the semilocal search for the defect's structures."]}}